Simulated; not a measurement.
{"formula": "BaCaLa2Te4", "space_group": "P2/m", "property": "band gap", "method": {"name": "HSE06, without phonons or spin–orbit coupling", "program": "dft", "known_error": "In our tests HSE06 closed several narrow gaps, of up to 0.3 eV, and an optical one of 0.75 eV. A zero can also be false where the real crystal has a lower symmetry."}, "notes": ["The calculation keeps the crystal's symmetry, so it could miss a gap that needs orbitals or charges to order, or atoms to pair."], "structure": {"cell": {"a": 8.001, "b": 4.605, "c": 8.121, "beta": 109.06}, "sites": [["Ba", "1a", 0, 0, 0], ["Ca", "1e", 0.5, 0.5, 0], ["La", "1f", 0, 0.5, 0.5], ["La", "1g", 0.5, 0, 0.5], ["Te", "2m", 0.2611, 0, 0.7499], ["Te", "2n", 0.2645, 0.5, 0.2589]], "relaxed_in": "r²SCAN+rVV10", "starting_structure": "a calculated one from the Alexandria database"}, "values": {"band_gap_eV": 0.0, "band_gap_with_spin_orbit_eV": null}, "ground_state": {"method": "r²SCAN+rVV10", "program": "dft", "energy_above_hull_meV_per_atom": 60, "band_gap_eV": 0.0, "band_gap_with_spin_orbit_eV": 0.0, "magnetic_order": "none"}, "notes_on_the_results": {"notes": ["HSE06 with spin–orbit coupling wasn't run, since so plain a metal would have no gap with it either."]}, "run_times": {"this_property": ["HSE06 single point with band energies (8 atoms, 54 k-points, bands at 12 k-points): 29 s on 16 vCPUs (AMD EPYC)."]}}